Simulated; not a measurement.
{"formula": "CaAuBi", "space_group": "R3m", "property": "electric field gradients and quadrupole couplings", "method": {"name": "r²SCAN+rVV10", "program": "our DFT code", "known_error": "These runs use's own PAW data, which differ from the ground state's."}, "notes": ["Spin–orbit coupling is left out, which can move the gradients at and beside Au and Bi. In our tests it moved some heavy elements' by next to nothing, and Bi's in Bi₂Se₃ by over half."], "values": {"sites": {"Ca1": {"Vzz_1e21_V_per_m2": 1.86, "asymmetry": 0.0, "isotope": "43Ca", "quadrupole_coupling_size_MHz": 1.84, "highest_NQR_line_MHz": 0.394}, "Ca2": {"Vzz_1e21_V_per_m2": -1.67, "asymmetry": 0.0, "isotope": "43Ca", "quadrupole_coupling_size_MHz": 1.64, "highest_NQR_line_MHz": 0.352}, "Au1": {"Vzz_1e21_V_per_m2": 10.1, "asymmetry": 0.0, "isotope": "197Au", "quadrupole_coupling_size_MHz": 134, "highest_NQR_line_MHz": 67.1}, "Au2": {"Vzz_1e21_V_per_m2": 36.6, "asymmetry": 0.0, "isotope": "197Au", "quadrupole_coupling_size_MHz": 484, "highest_NQR_line_MHz": 242}, "Bi1": {"Vzz_1e21_V_per_m2": -7.63, "asymmetry": 0.0, "Vzz_axis": "along c (towards a neighbouring Au)", "isotope": "209Bi", "quadrupole_coupling_size_MHz": 77.9, "highest_NQR_line_MHz": 13.0}, "Bi2": {"Vzz_1e21_V_per_m2": -33.7, "asymmetry": 0.0, "Vzz_axis": "along c", "isotope": "209Bi", "quadrupole_coupling_size_MHz": 344, "highest_NQR_line_MHz": 57.4}}}, "structure": {"cell": {"a": 4.762, "c": 24.781}, "sites": [["Ca", "3a", 0, 0, 0], ["Ca", "3a", 0, 0, 0.1665], ["Au", "3a", 0, 0, 0.2879], ["Au", "3a", 0, 0, 0.7643], ["Bi", "3a", 0, 0, 0.411], ["Bi", "3a", 0, 0, 0.5813]], "relaxed_in": "r²SCAN+rVV10", "starting_structure": "a calculated one from the Alexandria database"}, "ground_state": {"method": "r²SCAN+rVV10", "program": "our DFT code", "energy_above_hull_meV_per_atom": 82, "magnetic_order": "none"}, "repeats": [{"of": "a calculation of field gradients", "report": ["Electric field gradients at Bi, by VASP in r²SCAN+rVV10, for the crystal at rest. Vzz is the tensor's principal value of largest size, in 10²¹ V/m², and η its asymmetry. C_Q is the size of eQVzz/h, for ²⁰⁹Bi, which has spin 9/2 and Q = −422 mb. Every atom is held where it was in our DFT code's calculation of the field gradients.", "Bi1: Vzz = −7.29 along c (towards a neighbouring Au) and η = 0, so ²⁰⁹Bi has C_Q = 74.4 MHz and its highest NQR line at 12.4 MHz.", "Bi2: Vzz = −31.9 along c and η = 0, so ²⁰⁹Bi has C_Q = 326 MHz and its highest NQR line at 54.3 MHz.", "Of these sites Bi2 counts, since its gradient is the largest.", "Vzz at other sites: Ca1 +1.81, Ca2 −1.62, Au1 +10.6, Au2 +40.3.", "Spin–orbit coupling is left out, which can move the gradients at and beside Au and Bi.", "The number of sites follows from the structure, which the repeat holds, so it isn't checked.", "In our repeats of about 150 crystals, VASP's gradients of over 10²¹ V/m² at Os to Hg differed in size from those of our DFT code by a median 19%, and were the larger four times in five."]}], "notes_on_the_results": {"notes": ["The gradients are for atoms at rest. Vzz is the tensor's principal value of largest size. A coupling is the size of eQVzz/h, for the isotope's tabulated quadrupole moment Q (Stone, IAEA, INDC(NDS)-0833, 2021, and for Bi arXiv:2503.19488). A site's number counts its element's sites in the structure's order.", "By Löwdin's projections in our DFT code, Bi1's p orbital along the axis of Vzz holds 1.33 electrons, and the two across it 1.28 each on average; Bi2's p orbital along the axis of Vzz holds 1.39 electrons, and the two across it 1.27 each on average. These counts move charge from anions to cations, so they compare only between sites with like neighbours, and to about 0.03 electron. In our tests an imbalance of under 0.2 electron followed the gradient poorly.", "The gradient at Au1 and Au2 is less sure than the known error says. Those of linear gold(I) were 11 to 38% too small, and those of square-planar gold(III) up to 1.9 mm/s off, most of all where the measured one is near zero.", "At Ca1, Ca2, Au1 and Au2, a coarser mesh of k-points may change the gradient by up to a quarter, or by 0.04 × 10²¹ V/m² where it is small.", "The remaining notes are on the crystal's structure and ground state.", "The crystal lies 82 meV per atom above another structure of this formula, a measured one (COD 1510599) in space group F-43m.", "Spin–orbit coupling takes the ground state's density of states at the Fermi level from 0.21 to 0.25 per eV per atom."]}, "run_times": {"this_property": ["Our DFT code, r²SCAN+rVV10 single point with electric field gradients (6 atoms, 2,916 k-points): 2.5 min on 4 vCPUs (Intel Xeon).", "Our DFT code, r²SCAN+rVV10 single point with electric field gradients on a coarser k-mesh as a check (6 atoms, 1,323 k-points): 74 s on 4 vCPUs (Intel Xeon).", "Our DFT code, r²SCAN+rVV10 single point (6 atoms, 578 k-points): 45 s on 4 vCPUs (Intel Xeon).", "Together these used 18 vCPU-minutes."]}}